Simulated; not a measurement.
{"formula": "Cs2Tl2IrO4", "space_group": "C2/m", "property": "a calculation that gave no result", "of": {"calculation": "magnetocrystalline anisotropy", "settings": {"functional": "r2SCAN", "self-consistent": false}}, "method": {"name": "magnetocrystalline anisotropy, for the crystal as relaxed in r²SCAN+rVV10", "program": "dft"}, "notes": ["The remaining notes are on the crystal's structure and ground state.", "Without a U, the gap in r²SCAN+rVV10 of a compound with moments on an open d shell can be several times too narrow.", "With spin–orbit coupling a gap in r²SCAN+rVV10 is usually too narrow, so it needn't be nearer the real one than the gap without.", "The magnetic orders were compared without spin–orbit coupling, which is strong on Ir, and can change which is lowest.", "r²SCAN+rVV10 can choose the wrong magnetic order, or give one to a crystal that really has none."], "structure": {"cell": {"a": 10.739, "b": 6.369, "c": 6.698, "beta": 118.22}, "sites": [["Cs", "4i", 0.3853, 0, 0.161], ["Tl", "4i", 0.1723, 0, 0.5523], ["Ir", "2a", 0, 0, 0], ["O", "8j", 0.1151, 0.2088, 0.2119]], "relaxed_in": "r²SCAN+rVV10", "starting_structure": "a calculated one, made by putting other elements into a structure from the Materials Project or the Crystallography Open Database and relaxing it with the learned potential PET-OMat"}, "ground_state": {"method": "r²SCAN+rVV10", "program": "dft", "energy_above_hull_meV_per_atom": 51, "magnetic_order": "antiferromagnetic"}, "notes_on_the_results": {"notes": ["The anisotropy is not settled, since second variation couldn't be solved, and self-consistent runs alone aren't made for an order of so low a symmetry. The finest k-mesh has 48 points, with a smearing of 0.05 eV."]}, "run_times": {"this_calculation": ["r²SCAN single point with force-theorem magnetic anisotropy, stopped by an error (18 atoms, 48 k-points, spin-polarised): 39 s on 16 vCPUs (Intel Xeon).", "r²SCAN single point (18 atoms, 48 k-points, spin-polarised): 12 s on 16 vCPUs (Intel Xeon).", "pymatgen, Ewald sums of magnetic dipoles: 1 s on 4 vCPUs (Intel Xeon).", "Together these used 14 vCPU-minutes."]}}